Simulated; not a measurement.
{"formula": "Ca8In2Bi", "space_group": "C2/m", "property": "relaxed structure and formation energy", "method": {"name": "r²SCAN", "program": "dft", "known_error": "On alloys and other crystals with few anions or none in our tests, it missed measured formation enthalpies by 0.05 eV per atom and volumes by 1.5% on average. Its competing phases and elements may have used any of our builds. Put on one zero, their energies agreed within 0.13 meV per atom in nine of ten, but about one magnetic run in fifty ended in another state."}, "notes": ["A learned potential took the relaxation's first steps, and DFT finished it. No distortion of lower symmetry was looked for, except any that an order of spins or orbitals brings, so the crystal may be unstable against one.", "The values with spin–orbit coupling rest on a further run, with no atom moved and the spins started along c. All the others leave it out.", "The hull is built from a list of measured and predicted phases of these elements, in the same method. Most of those were relaxed by a learned potential and then loosely by DFT, which in a few left the potential's cell as it was.", "Without spin–orbit coupling, which lowers free atoms of Tl, Pb, Bi and Po, the cohesive energy is too high.", "The states at the Fermi level are averaged over about 0.1 eV.", "A label such as Ca1 counts that element's sites, in the structure's order.", "The formation energy is relative to fcc Ca, tetragonal In and rhombohedral Bi.", "Our list of phases has no other structure of this formula, so none was compared."], "caution": "Some of these results are doubtful; see the notes after them.", "values": {"formation_energy_eV_per_atom": -0.477, "energy_above_hull_meV_per_atom": 59, "cohesive_energy_eV_per_atom": 2.64, "band_gap_eV": 0.0, "states_at_fermi_level_per_eV_per_atom": 0.55, "unenhanced_sommerfeld_coefficient_mJ_per_K2_per_mol_of_atoms": 1.29, "density_g_per_cm3": 3.37, "volume_Å3_per_atom": 33.99, "magnetic_order": "ferromagnetic", "kind_of_order_is_decided_in_this_method": false, "net_moment_μB_per_formula_unit": 1.27, "formation_energy_with_spin_orbit_eV_per_atom": -0.472, "band_gap_with_spin_orbit_eV": 0.0, "dimensions_of_bonding": 3, "is_polar": false, "nearest_neighbours_Å": {"Ca–In": 3.2, "Ca–Bi": 3.3}, "neighbours": {"Ca1": "1 Bi at 3.30 Å, 2 In at 3.37 Å and 9 Ca at 3.60 to 4.21 Å", "Ca2": "3 In (1 at 3.25 and 2 at 3.40 Å), 1 Bi at 3.35 Å and 6 Ca at 3.61 to 3.74 Å", "Ca3": "3 In (1 at 3.20 and 2 at 3.49 Å) and 8 Ca at 3.63 to 3.98 Å", "Ca4": "1 In at 3.24 Å, 2 Bi at 3.34 Å and 6 Ca (2 at 3.60, 2 at 3.74 and 2 at 3.93 Å)", "In": "9 Ca at 3.20 to 3.49 Å", "Bi": "8 Ca (2 at 3.30, 4 at 3.34 and 2 at 3.35 Å) [cube]"}, "lowest_mixture_of_other_formulas": [{"formula": "Ca8In3", "space_group": "P-1", "share_of_atoms": 0.667, "formation_energy_eV_per_atom": -0.423, "structure_is_from": "the Materials Project"}, {"formula": "Ca2Bi", "space_group": "I4/mmm", "share_of_atoms": 0.273, "formation_energy_eV_per_atom": -0.932, "structure_is_from": "the Materials Project"}, {"formula": "Ca", "share_of_atoms": 0.061}], "energy_above_that_mixture_meV_per_atom": 59}, "structure": {"cell": {"a": 19.284, "b": 5.402, "c": 7.65, "beta": 110.23}, "sites": [["Ca", "4i", 0.0974, 0, 0.449], ["Ca", "4i", 0.166, 0, 0.9515], ["Ca", "4i", 0.2953, 0, 0.6979], ["Ca", "4i", 0.4749, 0, 0.2284], ["In", "4i", 0.3198, 0, 0.3044], ["Bi", "2a", 0, 0, 0]], "relaxed_in": "r²SCAN", "before_relaxation": {"source": "a calculated one from the Alexandria database", "space_group": "C2/m", "cell": {"a": 19.174, "b": 5.431, "c": 7.708, "beta": 110.44}, "sites": [["Ca", "4i", 0.0982, 0, 0.4524], ["Ca", "4i", 0.1675, 0, 0.9507], ["Ca", "4i", 0.2985, 0, 0.7026], ["Ca", "4i", 0.4751, 0, 0.2308], ["In", "4i", 0.3194, 0, 0.3065], ["Bi", "2a", 0, 0, 0]]}}, "notes_on_the_results": {"notes": ["The magnetic order is undecided, since the lowest states are too close to rank with confidence. DFT often gives a metal weak moments that the real one lacks, so this one's may not be real.", "Its states at the Fermi level have no value with spin–orbit coupling, since the ground state and the further runs with it and without it don't all have the same net moment, which may or may not be the coupling's doing."]}, "run_times": {"relaxation_and_ground_state": ["The learned potential PET-MAD, first guess at the structure, which DFT may not use (11 atoms): 10 s on 4 vCPUs (AMD EPYC).", "r²SCAN single point, 2 runs (11 atoms): 16 s (96 k-points, light settings) and 23 s (24 k-points, spin-polarised) on 4 vCPUs (AMD EPYC).", "r²SCAN single point, 10 runs (11 atoms): from 12 s (243 k-points) to 2.2 min (243 k-points, spin-polarised) on 16 vCPUs, summing to 6.8 min.", "r²SCAN relaxation (11 atoms, 135 k-points, 6 steps): 15 s on 16 vCPUs (AMD EPYC).", "r²SCAN single point with band energies (11 atoms, 243 k-points, bands at 164 k-points, spin-polarised): 2.1 min on 16 vCPUs (AMD EPYC).", "r²SCAN single point with density of states, 2 runs (11 atoms, 48 k-points, 384-point k-mesh for the density of states, spin-polarised): 60 s to 2.2 min each on 16 vCPUs (AMD EPYC).", "r²SCAN+SOC single point with density of states (11 atoms, 48 k-points, 384-point k-mesh for the density of states): 3.5 min on 16 vCPUs (AMD EPYC).", "Together these used 4.3 vCPU-hours."]}}